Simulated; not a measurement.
{"material": "Pnma TiSi(001) on I4/mcm FeSn₂(100)", "family": "joints between two conductors", "design": {"substrate": "FeSn2", "film": "TiSi", "fit": 1}, "method": "One abrupt interface between two stoichiometric slabs in vacuum, at 0 K, with the film strained to the substrate. Indices are on the axes of each space group's standard setting. Each crystal was relaxed beforehand in r²SCAN+rVV10 in VASP. The learned potential PET-MAD ranked its faces and endings, and with D3 chose the arrangement, and but for magnetic metals and some other magnets set the film's thinning and inner displacements and each slab's far face, which DFT holds as they are. r²SCAN+rVV10 in our DFT code (PAW, 480 eV, dipole correction) relaxed up to 6 Å on each side of the interface, and the same atoms of each slab alone, for up to three pairs of endings. The values are those of the pair with the highest work of separation less the cost of its two cuts, which is the potential's less what the bare slabs gain in DFT.", "check_against_measurements": {"summary": "The works were compared with published values for 30 pairs. The 6 pairs of solid elements, whose values rest on estimated surface energies, were 0.27 J/m² off (root mean square), but the 24 of a metal on a carbide, nitride or boride, mostly measured as liquid drops and then raised by 28% (the median by which the solid metals' calculated surface energies exceed their liquids' measured surface tensions), were 1.3 J/m² too high on average, and their differences hardly beat predicting none (1.15 against 1.26 J/m²). The work functions of 41 faces, nearly all of elements, were 0.31 eV off, and 0.11 eV too low on average. Works between other compounds, and the distance, are unchecked. About a fifth of the library was added after this comparison: most of its magnets, ordered alloys and semimetals, every crystal of over 24 atoms, and those with Pr, Nd or a noble gas.", "properties": {"work of separation": {"bar": "missed, with an error in a change of 1.18 J/m², against a bar of 0.45 and 1.44 for predicting no change", "least_change_taken_as_resolved": "1.45 J/m²"}, "contact potential": {"bar": "missed, with an error in a change of 0.41 eV, against a bar of 0.30 and 0.82 for predicting no change", "least_change_taken_as_resolved": "0.45 eV"}}}, "warnings": ["r²SCAN often makes a magnetic metal's moments too large, as it may FeSn₂'s.", "Nothing tests how far the two crystals would react in time, or whether this interface could be grown. Other faces, endings or oxygen contents can give very different values."], "substrate": {"formula": "FeSn2", "space_group": "I4/mcm", "lattice_lengths_A": [6.555, 6.555, 5.298], "face": "(100)", "cells_in_the_ending": 1, "outer_planes_before_relaxing": "Fe₂, Sn₂ at 1.1 Å, Sn₂ at 2.2 Å", "on_the_relaxed_bare_face": "each element's outermost atom lies at a depth of 0.0 Å for Fe and 0.6 Å for Sn", "space_group_note": "The group is that without the spins. The cell was relaxed in a magnetic order of lower symmetry.", "bare_work_function_eV": 3.98}, "film": {"formula": "TiSi", "space_group": "Pnma", "lattice_lengths_A": [6.5, 3.627, 4.988], "face": "(001)", "cells_in_the_ending": 1, "outer_planes_before_relaxing": "TiSi, TiSi at 1.2 Å, TiSi at 2.5 Å", "on_the_relaxed_bare_face": "each element's outermost atom lies at a depth of 0.0 Å for Si and 0.1 Å for Ti", "note": "The lattice lengths are the unstrained crystal's, and the bare levels the strained film's.", "bare_work_function_eV": 4.01}, "fit": "3 cells of TiSi(001) on 2 of FeSn₂(100), with [100] along [010], in 69.4 Å² and 108 atoms; the film is strained by +0.8% and −2.6% in the plane and +0.6% along its normal", "values": {"work_of_separation_J_per_m2": 3.04, "shortest_distance_across_A": 2.37, "contact_potential_eV": 0.04}, "standard_errors": {}, "definitions": {"work_of_separation_J_per_m2": "The energy to part the interface into two relaxed slabs, with the film still strained.", "shortest_distance_across_A": "The shortest distance between an atom of the substrate and one of the film.", "contact_potential_eV": "The film's work function less the substrate's, on the bare faces that join."}, "search": ["the learned potential PET-MAD, with D3's dispersion, relaxed 30 placings of 3 pairs of endings, and has a work of separation of 4.21 J/m² for this one", "FeSn₂ ends, before relaxing and in one cell of its face, in Fe₂, Sn₂ at 1.1 Å, Sn₂ at 2.2 Å", "TiSi ends, before relaxing and in one cell of its face, in TiSi, TiSi at 1.2 Å, TiSi at 2.5 Å", "the potential has no spin, and was given Cr in place of Fe", "in the search, magnetic FeSn₂ kept its bulk's structure throughout"], "other_endings": [], "bonding": "shortest distance across 2.37 Å (Si–Fe, the film's atom first); contacts within 1.17 times their covalent radii and 0.7 Å of both atoms' shortest: Si–Fe 11.5 per nm² at 2.37–2.69 Å, Si–Sn 2.9 per nm² at 2.58 Å, Ti–Sn 7.2 per nm² at 2.62–3.09 Å, Ti–Fe 11.5 per nm² at 2.69–3.04 Å", "magnetism": ["bulk FeSn₂ is antiferromagnetic, with 2.4 µB on Fe, which came lowest from 7 collinear starts in VASP's r²SCAN before it was relaxed, by 20 meV for each magnetic atom; longer and non-collinear orders weren't tried, and the real crystal's may differ", "in our DFT code's spheres, which differ from VASP's, its magnetic atoms nearest the interface have 2.5 to 2.6 µB on Fe, against 2.8 µB on Fe at the bare face; inside the slab they have 2.5 µB on Fe", "FeSn₂'s cells are counted as magnetic ones, and its slab's moments needn't cancel", "with spins started as in the bulk, the joined cell has 0.8 µB, and its parts 2.8"], "moments_of_the_structures_atoms_bohr_magnetons": [0.06, 0.06, 0.02, 0.02, -2.53, -2.52, 0.02, 0.02, 0.0, -0.0, 2.5, 2.48, 0.0, 0.0, 0.0, 0.0, -2.49, -2.42, -0.01, -0.0, -0.01, 0.02, 2.53, 2.57, 0.06, 0.06, 0.02, 0.01, -2.52, -2.53, 0.02, 0.02, 0.0, -0.0, 2.48, 2.5, -0.0, 0.0, 0.0, -0.0, -2.42, -2.49, 0.01, -0.0, -0.01, 0.02, 2.57, 2.53, 0.05, -0.0, 0.0, 0.03, -0.0, 0.0, -0.0, -0.01, 0.02, -0.0, 0.0, 0.0, 0.0, -0.0, -0.0, -0.02, -0.06, -0.0, -0.02, -0.03, 0.03, -0.0, 0.0, 0.04, -0.0, 0.0, 0.0, -0.0, 0.0, -0.0, 0.0, 0.0, -0.02, 0.0, 0.0, -0.03, -0.07, -0.01, -0.01, -0.05, 0.03, -0.0, 0.0, 0.04, -0.0, 0.0, 0.0, -0.01, 0.0, -0.0, 0.0, 0.0, 0.0, 0.0, 0.0, -0.02, -0.07, -0.0, -0.02, -0.05], "structure": {"cell_A": [[0.0, 6.555, 0.0], [-10.595, 0.0, 0.0], [0.0, 0.0, 38.4]], "symbols": "Sn Sn Sn Sn Fe Fe Sn Sn Sn Sn Fe Fe Sn Sn Sn Sn Fe Fe Sn Sn Sn Sn Fe Fe Sn Sn Sn Sn Fe Fe Sn Sn Sn Sn Fe Fe Sn Sn Sn Sn Fe Fe Sn Sn Sn Sn Fe Fe Ti Si Si Ti Ti Si Si Ti Ti Si Si Ti Ti Si Si Ti Ti Si Si Ti Ti Si Si Ti Ti Si Si Ti Ti Si Si Ti Ti Si Si Ti Ti Si Si Ti Ti Si Si Ti Ti Si Si Ti Ti Si Si Ti Ti Si Si Ti Ti Si Si Ti", "substrate_atoms": 48, "positions_from_the_learned_potential_A": [[-5.3, 2.22, 7.06], [-2.65, 4.33, 7.06], [-2.65, 1.06, 8.22], [-5.3, 5.5, 8.22], [-1.32, 3.28, 9.28], [-3.97, 3.28, 9.28], [-5.3, 1.06, 10.33], [-2.65, 5.5, 10.33], [-2.65, 2.22, 11.5], [-5.3, 4.33, 11.5], [-3.97, 0.0, 12.55], [-1.32, 0.0, 12.55], [-5.3, 2.22, 13.61], [-2.65, 4.33, 13.61], [-2.65, 1.06, 14.77], [-5.3, 5.5, 14.77], [-1.32, 3.28, 15.83], [-3.97, 3.28, 15.83], [-5.3, 1.06, 16.89], [-2.65, 5.5, 16.89], [-2.65, 2.22, 18.05], [-5.3, 4.33, 18.05], [-3.97, 0.0, 19.11], [-1.32, 0.0, 19.11], [0.0, 2.22, 7.06], [-7.95, 4.33, 7.06], [-7.95, 1.06, 8.22], [0.0, 5.5, 8.22], [-6.62, 3.28, 9.28], [-9.27, 3.28, 9.28], [0.0, 1.06, 10.33], [-7.95, 5.5, 10.33], [-7.95, 2.22, 11.5], [0.0, 4.33, 11.5], [-9.27, 0.0, 12.55], [-6.62, 0.0, 12.55], [0.0, 2.22, 13.61], [-7.95, 4.33, 13.61], [-7.95, 1.06, 14.77], [0.0, 5.5, 14.77], [-6.62, 3.28, 15.83], [-9.27, 3.28, 15.83], [0.0, 1.06, 16.89], [-7.95, 5.5, 16.89], [-7.95, 2.22, 18.05], [0.0, 4.33, 18.05], [-9.27, 0.0, 19.11], [-6.62, 0.0, 19.11], [-5.3, 0.86, 31.24], [-7.06, 5.7, 31.34], [-7.07, 2.52, 30.42], [-5.3, 4.36, 30.15], [-7.06, 0.1, 28.89], [-5.3, 1.94, 28.84], [-5.3, 5.2, 27.76], [-7.06, 3.37, 27.7], [-5.3, 1.07, 26.43], [-7.06, 5.78, 26.33], [-7.06, 2.51, 25.28], [-5.3, 4.31, 25.25], [-7.1, 0.09, 23.94], [-5.3, 1.9, 23.88], [-5.3, 5.21, 22.91], [-7.06, 3.35, 22.7], [-5.3, 0.95, 21.55], [-7.09, 5.77, 21.35], [-6.81, 2.36, 20.28], [-5.3, 4.33, 20.61], [-8.83, 0.86, 31.24], [-0.0, 5.7, 31.34], [-0.0, 2.52, 30.42], [-8.83, 4.36, 30.15], [-0.0, 0.1, 28.89], [-8.83, 1.94, 28.84], [-8.83, 5.2, 27.76], [-0.0, 3.37, 27.7], [-8.83, 1.07, 26.43], [-10.59, 5.78, 26.33], [-10.59, 2.51, 25.28], [-8.83, 4.33, 25.19], [-0.0, 0.08, 23.86], [-8.85, 1.93, 23.84], [-8.88, 5.16, 22.77], [-0.0, 3.3, 22.53], [-8.75, 1.06, 21.45], [-0.0, 5.81, 21.11], [-0.0, 2.14, 20.03], [-8.73, 4.17, 20.26], [-1.77, 0.86, 31.24], [-3.53, 5.7, 31.34], [-3.53, 2.52, 30.42], [-1.77, 4.36, 30.15], [-3.53, 0.1, 28.89], [-1.77, 1.94, 28.84], [-1.77, 5.2, 27.76], [-3.53, 3.37, 27.7], [-1.77, 1.07, 26.43], [-3.53, 5.78, 26.33], [-3.53, 2.51, 25.28], [-1.76, 4.33, 25.19], [-3.49, 0.09, 23.94], [-1.75, 1.93, 23.84], [-1.72, 5.17, 22.77], [-3.53, 3.35, 22.7], [-1.84, 1.06, 21.45], [-3.5, 5.77, 21.35], [-3.78, 2.36, 20.28], [-1.87, 4.17, 20.26]], "relaxed_positions_A": [[-5.3, 2.22, 7.06], [-2.65, 4.33, 7.06], [-2.65, 1.06, 8.22], [-5.3, 5.5, 8.22], [-1.32, 3.28, 9.28], [-3.97, 3.28, 9.28], [-5.3, 1.06, 10.33], [-2.65, 5.5, 10.33], [-2.65, 2.22, 11.5], [-5.3, 4.33, 11.5], [-3.97, 0.0, 12.55], [-1.32, 0.0, 12.55], [-5.3, 2.22, 13.61], [-2.65, 4.33, 13.61], [-2.67, 1.03, 14.79], [-5.3, 5.53, 14.8], [-1.32, 3.28, 15.81], [-3.96, 3.27, 15.8], [-5.3, 1.07, 17.02], [-2.68, 5.47, 17.01], [-2.54, 2.25, 18.01], [-5.3, 4.29, 17.91], [-3.84, 0.1, 19.26], [-1.24, 0.04, 19.14], [0.0, 2.22, 7.06], [-7.95, 4.33, 7.06], [-7.95, 1.06, 8.22], [0.0, 5.5, 8.22], [-6.62, 3.28, 9.28], [-9.27, 3.28, 9.28], [0.0, 1.06, 10.33], [-7.95, 5.5, 10.33], [-7.95, 2.22, 11.5], [0.0, 4.33, 11.5], [-9.27, 0.0, 12.55], [-6.62, 0.0, 12.55], [0.0, 2.22, 13.61], [-7.95, 4.33, 13.61], [-7.92, 1.03, 14.79], [-0.0, 5.49, 14.75], [-6.64, 3.27, 15.8], [-9.28, 3.28, 15.81], [0.0, 1.02, 16.84], [-7.91, 5.47, 17.01], [-8.06, 2.25, 18.01], [0.0, 4.3, 18.04], [-9.36, 0.04, 19.14], [-6.75, 0.1, 19.26], [-5.3, 0.87, 31.33], [-7.06, 5.71, 31.44], [-7.07, 2.54, 30.51], [-5.3, 4.38, 30.25], [-7.07, 0.12, 28.98], [-5.3, 1.95, 28.94], [-5.3, 5.21, 27.86], [-7.06, 3.39, 27.79], [-5.3, 1.08, 26.52], [-7.06, 5.8, 26.42], [-7.06, 2.52, 25.38], [-5.3, 4.34, 25.31], [-7.08, 0.1, 24.02], [-5.3, 1.93, 23.95], [-5.3, 5.19, 22.94], [-7.07, 3.35, 22.76], [-5.3, 1.01, 21.6], [-7.07, 5.77, 21.43], [-6.9, 2.39, 20.32], [-5.3, 4.32, 20.53], [-8.83, 0.87, 31.33], [-0.0, 5.71, 31.44], [-0.0, 2.54, 30.51], [-8.83, 4.38, 30.25], [-0.0, 0.12, 28.98], [-8.83, 1.95, 28.94], [-8.83, 5.21, 27.86], [-0.0, 3.39, 27.79], [-8.83, 1.08, 26.52], [-10.6, 5.8, 26.42], [-10.6, 2.52, 25.38], [-8.83, 4.35, 25.28], [-0.0, 0.09, 23.96], [-8.84, 1.94, 23.93], [-8.86, 5.17, 22.84], [-0.0, 3.32, 22.62], [-8.77, 1.08, 21.55], [-0.0, 5.8, 21.24], [-0.0, 2.22, 20.13], [-8.77, 4.18, 20.32], [-1.77, 0.87, 31.33], [-3.53, 5.71, 31.44], [-3.53, 2.54, 30.51], [-1.77, 4.38, 30.25], [-3.53, 0.12, 28.98], [-1.77, 1.95, 28.94], [-1.77, 5.21, 27.86], [-3.53, 3.39, 27.79], [-1.77, 1.08, 26.52], [-3.53, 5.8, 26.42], [-3.53, 2.52, 25.38], [-1.76, 4.35, 25.28], [-3.51, 0.1, 24.02], [-1.76, 1.94, 23.93], [-1.74, 5.17, 22.84], [-3.53, 3.35, 22.76], [-1.82, 1.08, 21.55], [-3.52, 5.76, 21.43], [-3.69, 2.39, 20.32], [-1.83, 4.18, 20.32]], "largest_force_eV_per_A": 0.051}, "run_times": ["structure search with the learned potential PET-MAD and D3 (108 atoms): 148 s on 16 vCPUs (AMD EPYC).", "r²SCAN+rVV10 relaxation of a slab in our DFT code, 3 runs (48 to 108 atoms): 60 to 2,869 s each on 16 vCPUs (Intel Xeon).", "r²SCAN+rVV10 single point of a slab in our DFT code (108 atoms): 736 s on 60 vCPUs (Intel Xeon).", "r²SCAN+rVV10 single point of a slab in our DFT code, 2 runs (48 to 60 atoms): 114 to 307 s each on 16 vCPUs (Intel Xeon)."]}